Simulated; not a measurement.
{"subject": "A step of wet etching: the Si–Si bond of SiH₃–SiH₃, attacked in water by HO₂⁻, as an oxidant, with 2 further water molecules", "context": "The cluster is a free molecule that stands for one site of silicon, with no lattice to hold it. The etchant is met in the SC-1 clean. Clusters and etchants are crossed systematically, so this needn't be a workable etch, and one step's rate isn't a film's etch rate.", "cluster_smiles": "[SiH3:1][SiH3:2]", "etchant_smiles": "[O-:3][OH:4]", "numbered_atoms": "1 is the centre, 2 leaves it, and 3 or an atom like it attacks, and parts from 4. Protons on N, O, S and halogens are free to move, so the names are of the starting forms.", "total_charge": -1, "method": {"search": "A learned potential (OrbMol-v2), with a correction for the solvent that we fitted to DFT, searched at random for the complexes, intermediates and saddles, with protons passing directly or by way of the other molecules. It kept only paths on which the named etchant breaks the named bond, though a water may bind the centre too, and which leave the cluster's other bonds whole. So an attack by another of the molecules, on another bond or on a capping group may be faster. Most of that search ran on a quicker network that we taught to copy the potential, which then refined the lowest. All structures are closed shells, so no path by way of radicals, or of the solid's own electrons and holes, was searched.", "structures_and_vibrations": "B3LYP-D4 in PySCF, in a C-PCM continuum of water with SMD's radii (but at least 2 Å for metals), then converged the lowest candidates, followed each saddle downhill to both its ends by relaxations in short steps, and gave the vibrations, by differences of its forces. Its basis is def2-SVP on H to F, and def2-TZVP on heavier atoms without the main groups' f functions, with diffuse functions on N, chalcogens and halogens. Every structure, vibration and energy here is from DFT or beyond. ", "energies": "Final energies are single points by PySCF, in the def2-TZVPD basis with density fitting, in SMD's continuum of water at 25 °C, with SMD18's radii for Br and I and at least 2 Å for each metal. Elements past Kr have def2's scalar-relativistic core potentials, and there is no other relativity, no spin–orbit coupling and no counterpoise correction. The second continuum is C-PCM, with 1.2 times the van der Waals radii (1.32 Å for H, and at least 2.4 Å for metals) and no surface tensions. The values in a vacuum are on the same structures. There most ions with two or more negative charges don't bind their last electrons, which only the basis holds in. CCSD(T) is a composite estimate of its basis limit in a vacuum, with ωB97M-V's solvation energy added: Hartree–Fock in quadruple zeta, MP2's correlation extrapolated from triple and quadruple zeta (both by PySCF), and Psi4's DLPNO-CCSD(T) less its local MP2 in triple zeta, with its normal cut-offs, but for a tight one on pairs and looser ones on triples. The bases are jun-cc-pV(n+d)Z for H, B to F and Al to Cl, cc-pwCVnZ for the d block, and aug-cc-pwCVnZ less its highest diffuse shell for the heavier p block, with core potentials from Cu on. The d block's outer cores and the heavier p block's d shells are correlated, and other cores are frozen. On 14 small reactions of ours, the local approximation was 0.014 eV (0.6% of their mean size) from canonical CCSD(T) on average, and at most 0.04 eV (3%), and bound every complex a little too weakly.", "charges_and_bond_orders": "Charges, Wiberg's bond orders (both in intrinsic atomic orbitals) and frontier levels are ωB97M-V's in SMD. Atoms are numbered by their lines in that point's own structure, and angles are in degrees.", "free_energies": "A free energy adds to each method's energy the zero-point and thermal terms of a rigid rotor and harmonic oscillator, with Grimme's free-rotor entropy for soft modes, at 1 mol/L. Each state is the lowest arrangement that was found for it, with no symmetry number or entropy of conformers, so values are for one bond. Changes of conformer and of hydrogen bonds, the moves of protons away from an intermediate's centre or within the reactants' and products' complexes, and a metal's uptake of water are all taken to be fast.", "barriers_and_rates": "The barrier is the largest rise in free energy along the path, from the separate reactants, their complex, or any intermediate that is reached before that rise's top. B3LYP-D4, with estimated thermal terms, judges which minima off the path are so reached. But where such a minimum seemed deep enough to raise the barrier, and its way in lay within about 30 kJ/mol of that top, ωB97M-V at 25 °C settles it for all methods. Every method's barrier is along the path that is lowest by ωB97M-V, which needn't be its own lowest. Rates are Eyring's, with no tunnelling or recrossing. The continuum is that of pure water at 25 °C at every temperature, which is a rough stand-in for a hot or concentrated bath, and its own entropy is counted in the energy. Bringing molecules together costs a gas's entropy here, so a barrier from the separate reactants probably grows too fast with temperature, by roughly 15 kJ/mol in 100 K, and these rates give no reliable activation energy."}, "known_errors": "These calculations missed their check against measurements, in every method. On 31 measured rates of molecules in water, ωB97M-V's barriers are 13 kJ/mol (17%) off on average, which is over a hundredfold in rate. It orders 49 of 53 clearly different pairs of molecules' rates rightly, but its differences are about as far off as the measured ones are large. Against 19 etch rates of Si, Ge and their compounds, each taken as one site's barrier, it's 27 kJ/mol (30%) off, and orders only 16 of 21 clear pairs rightly, so it doesn't predict selectivities. Its 22 activation energies are 30 kJ/mol (51%) too low on average. No molecule tested an oxidation, fluoride's attack on Si, or any bond of Si or Ge but Si–O, and nothing tested HfO₂, ZrO₂, a low-k film or any III–V compound but AlN. For Si–Si and Si–H bonds, ωB97M-V's barriers are 4 kJ/mol (5%) off on average against five etch rates of silicon, in baths with no oxidant. In our oxidations by peroxides, ωB97M-V is on average 14 kJ/mol (about 12% of the barrier) above CCSD(T) at 100 highest saddles whose O–O is over 1.7 Å, by up to 49, but on average level with it at 292 shorter ones. So a barrier with a long O–O is probably too high, and its choice between two mechanisms with unlike O–O lengths is unreliable. The products' complex is the lowest oxidised form that was found, which may lie further steps beyond the last saddle. In our own tests, three new searches in place of the one, with an earlier and less thorough way of following them up, moved 102 barriers by 4 kJ/mol (6%) on average, 13 of them by over 10, and by at most 26. Converging and vibrating the structures again in a triple-zeta basis on every atom moved 21 smaller cases' barriers by 1.2 kJ/mol (1.4%) on average, and by at most 4. The forces leave out the grid's response. Adding it, on a finer grid, moved 34 structures' free energies by 0.3 kJ/mol on average (0.4% of a typical barrier), and by at most 3.", "separate_reactants": {"about": "The zero of every level is the cluster alone at 1 mol/L, and the etchant together with its waters at 1 mol/L, each in the continuum.", "cluster": {"centre": "Si1", "centre's_charge": 0.39, "centre's_neighbours": [{"atoms": "Si1–Si2", "group": "SiH₃, which leaves", "length_ang": 2.348, "bond_order": 1.01, "charge": 0.39}, {"atoms": "Si1–H3", "group": "H", "length_ang": 1.487, "bond_order": 0.96, "charge": -0.13, "angle_from_the_leaving_atom": 110}, {"atoms": "Si1–H4", "group": "H", "length_ang": 1.487, "bond_order": 0.96, "charge": -0.13, "angle_from_the_leaving_atom": 110}, {"atoms": "Si1–H5", "group": "H", "length_ang": 1.487, "bond_order": 0.96, "charge": -0.13, "angle_from_the_leaving_atom": 110}], "highest_filled_eV": -10.248, "lowest_empty_eV": 1.155}, "etchant_with_its_waters": {"molecules": "HO₂⁻ + 2 H₂O", "highest_filled_eV": -8.698}}, "mechanism": "oxidation in several steps", "lowest_path_found": [{"point": "the reactants' complex", "molecules": "Si₂H₆ + HO₂⁻ + 2 H₂O", "free_energy_at_25_C_kJ_per_mol": {"ωB97M-V": 28.8, "PBE0-D3(BJ)": 32.0, "r²SCAN-D4": 28.2, "LC-ωPBE-D3(BJ)": 33.0, "CCSD(T)": 32.7, "ωB97M-V in C-PCM": 24.6}, "energy_without_thermal_terms_by_ωB97M-V_kJ_per_mol": -22.2, "centre": "Si1", "centre's_charge": 0.4, "centre's_neighbours": [{"atoms": "Si1–Si2", "group": "SiH₃, which leaves", "length_ang": 2.335, "bond_order": 1.01, "charge": 0.4}, {"atoms": "Si1–H7", "group": "H", "length_ang": 1.484, "bond_order": 0.96, "charge": -0.14, "angle_from_the_leaving_atom": 112}, {"atoms": "Si1–H8", "group": "H", "length_ang": 1.489, "bond_order": 0.95, "charge": -0.15, "angle_from_the_leaving_atom": 113}, {"atoms": "Si1–H9", "group": "H", "length_ang": 1.497, "bond_order": 0.92, "charge": -0.17, "angle_from_the_leaving_atom": 111}]}, {"point": "saddle 1", "what": "Between the two ends of its descents, Si2–O3 forms.", "unstable_mode_per_cm": "65i", "that_mode_mostly_changes": ["Si2–O3"], "free_energy_at_25_C_kJ_per_mol": {"ωB97M-V": 29.7, "PBE0-D3(BJ)": 32.5, "r²SCAN-D4": 29.3, "LC-ωPBE-D3(BJ)": 35.0, "CCSD(T)": 33.9, "ωB97M-V in C-PCM": 23.4}, "energy_without_thermal_terms_by_ωB97M-V_kJ_per_mol": -24.4, "centre": "Si1", "centre's_charge": 0.36, "centre's_neighbours": [{"atoms": "Si1–Si2", "group": "SiH₃(O), which leaves", "length_ang": 2.341, "bond_order": 0.99, "charge": 0.45}, {"atoms": "Si1–H7", "group": "H", "length_ang": 1.492, "bond_order": 0.95, "charge": -0.15, "angle_from_the_leaving_atom": 112}, {"atoms": "Si1–H8", "group": "H", "length_ang": 1.492, "bond_order": 0.95, "charge": -0.14, "angle_from_the_leaving_atom": 114}, {"atoms": "Si1–H9", "group": "H", "length_ang": 1.49, "bond_order": 0.96, "charge": -0.14, "angle_from_the_leaving_atom": 110}], "other_changing_bonds": [{"atoms": "Si2–O3", "length_ang": 2.28, "bond_order": 0.18}]}, {"point": "intermediate 1", "what": "an intermediate with the bond whole", "molecules": "Si₂H₇O₂⁻ + 2 H₂O", "free_energy_at_25_C_kJ_per_mol": {"ωB97M-V": 27.1, "PBE0-D3(BJ)": 29.3, "r²SCAN-D4": 24.0, "LC-ωPBE-D3(BJ)": 35.9, "CCSD(T)": 32.6, "ωB97M-V in C-PCM": 19.0}, "energy_without_thermal_terms_by_ωB97M-V_kJ_per_mol": -38.7, "centre": "Si1", "centre's_charge": 0.31, "centre's_neighbours": [{"atoms": "Si1–Si2", "group": "SiH₃(O), which leaves", "length_ang": 2.353, "bond_order": 0.96, "charge": 0.54}, {"atoms": "Si1–H7", "group": "H", "length_ang": 1.493, "bond_order": 0.94, "charge": -0.16, "angle_from_the_leaving_atom": 120}, {"atoms": "Si1–H8", "group": "H", "length_ang": 1.496, "bond_order": 0.96, "charge": -0.15, "angle_from_the_leaving_atom": 109}, {"atoms": "Si1–H9", "group": "H", "length_ang": 1.495, "bond_order": 0.96, "charge": -0.15, "angle_from_the_leaving_atom": 110}]}, {"point": "saddle 2", "what": "Between the two ends of its descents, Si1–O3 forms, Si1–Si2 breaks and O3–O4 breaks.", "unstable_mode_per_cm": "531i", "that_mode_mostly_changes": ["O3–O4", "Si1–O3"], "free_energy_at_25_C_kJ_per_mol": {"ωB97M-V": 57.2, "PBE0-D3(BJ)": 50.1, "r²SCAN-D4": 19.7, "LC-ωPBE-D3(BJ)": 85.2, "CCSD(T)": 48.9, "ωB97M-V in C-PCM": 46.9}, "energy_without_thermal_terms_by_ωB97M-V_kJ_per_mol": 1.0, "centre": "Si1", "centre's_charge": 0.32, "centre's_neighbours": [{"atoms": "Si1–Si2", "group": "SiH₃(O), which leaves", "length_ang": 2.46, "bond_order": 0.7, "charge": 0.66}, {"atoms": "Si1–O3", "group": "O(O)(Si)", "length_ang": 2.517, "bond_order": 0.19, "charge": -0.6, "hydrogen_bonds_accepted": 1, "angle_from_the_leaving_atom": 42}, {"atoms": "Si1–H7", "group": "H", "length_ang": 1.49, "bond_order": 0.94, "charge": -0.15, "angle_from_the_leaving_atom": 127}, {"atoms": "Si1–H8", "group": "H", "length_ang": 1.495, "bond_order": 0.95, "charge": -0.15, "angle_from_the_leaving_atom": 106}, {"atoms": "Si1–H9", "group": "H", "length_ang": 1.497, "bond_order": 0.93, "charge": -0.16, "angle_from_the_leaving_atom": 105}], "other_changing_bonds": [{"atoms": "O3–O4", "length_ang": 1.653, "bond_order": 0.77}]}, {"point": "the products' complex", "molecules": "SiH₄O + SiH₃O⁻ + 2 H₂O", "free_energy_at_25_C_kJ_per_mol": {"ωB97M-V": -496.4, "PBE0-D3(BJ)": -475.8, "r²SCAN-D4": -491.7, "LC-ωPBE-D3(BJ)": -482.4, "CCSD(T)": -504.0, "ωB97M-V in C-PCM": -507.8}, "energy_without_thermal_terms_by_ωB97M-V_kJ_per_mol": -553.9, "centre": "Si1", "centre's_charge": 1.03, "centre's_neighbours": [{"atoms": "Si1–Si2", "group": "SiH₃(O), which leaves", "length_ang": 4.548, "bond_order": 0, "charge": 1.02}, {"atoms": "Si1–O6", "group": "OH", "length_ang": 1.64, "bond_order": 0.8, "charge": -0.95, "hydrogen_bonds_accepted": 1}, {"atoms": "Si1–H7", "group": "H", "length_ang": 1.489, "bond_order": 0.9, "charge": -0.2}, {"atoms": "Si1–H8", "group": "H", "length_ang": 1.484, "bond_order": 0.92, "charge": -0.18}, {"atoms": "Si1–H9", "group": "H", "length_ang": 1.489, "bond_order": 0.89, "charge": -0.2}]}], "barrier": {"at_25_C_kJ_per_mol": {"ωB97M-V": 57.2, "PBE0-D3(BJ)": 50.1, "r²SCAN-D4": 29.3, "LC-ωPBE-D3(BJ)": 85.2, "CCSD(T)": 48.9, "ωB97M-V in C-PCM": 46.9}, "range_over_the_methods_kJ_per_mol": 55.9, "that_range_as_percent_of_ωB97M-V's_barrier": 98, "by_ωB97M-V_it_runs": "from the separate reactants to saddle 2", "its_parts_by_ωB97M-V_kJ_per_mol": {"energy_in_a_vacuum": -81.8, "the_continuum": 82.8, "zero_point_energy": 7.1, "thermal_enthalpy": -1.1, "minus_T_times_entropy": 50.3}, "the_same_rise_by_the_structures'_B3LYP-D4_kJ_per_mol": 61.6}, "rates": [{"celsius": 25, "barrier_by_ωB97M-V_kJ_per_mol": 57.2, "log10_of_the_rate_per_second_with_1_mol_per_L_of_etchant": {"ωB97M-V": 2.8, "PBE0-D3(BJ)": 4.0, "r²SCAN-D4": 7.7, "LC-ωPBE-D3(BJ)": -2.1, "CCSD(T)": 4.2, "ωB97M-V in C-PCM": 4.6}, "log10_of_the_dilute_rate_constant_from_the_separate_reactants_by_ωB97M-V_L_per_mol_s": 2.8}, {"celsius": 80, "barrier_by_ωB97M-V_kJ_per_mol": 66.3, "log10_of_the_rate_per_second_with_1_mol_per_L_of_etchant": {"ωB97M-V": 3.1, "PBE0-D3(BJ)": 4.1, "r²SCAN-D4": 7.2, "LC-ωPBE-D3(BJ)": -1.1, "CCSD(T)": 4.3, "ωB97M-V in C-PCM": 4.6}}], "another_path": {"mechanism": "oxidation in several steps", "points": ["the reactants' complex", {"point": "saddle 3", "what": "Between the two ends of its descents, Si1–O3 forms.", "unstable_mode_per_cm": "60i", "that_mode_mostly_changes": ["Si1–O3"], "free_energy_at_25_C_kJ_per_mol": {"ωB97M-V": 28.9, "PBE0-D3(BJ)": 31.7, "r²SCAN-D4": 28.6, "LC-ωPBE-D3(BJ)": 34.3, "CCSD(T)": 33.1, "ωB97M-V in C-PCM": 22.5}, "energy_without_thermal_terms_by_ωB97M-V_kJ_per_mol": -24.8, "centre": "Si1", "centre's_charge": 0.45, "centre's_neighbours": [{"atoms": "Si1–Si2", "group": "SiH₃, which leaves", "length_ang": 2.342, "bond_order": 0.99, "charge": 0.36}, {"atoms": "Si1–O3", "group": "O(O)", "length_ang": 2.262, "bond_order": 0.18, "charge": -0.54, "hydrogen_bonds_accepted": 2, "angle_from_the_leaving_atom": 81}, {"atoms": "Si1–H7", "group": "H", "length_ang": 1.488, "bond_order": 0.93, "charge": -0.16, "angle_from_the_leaving_atom": 116}, {"atoms": "Si1–H8", "group": "H", "length_ang": 1.526, "bond_order": 0.85, "charge": -0.23, "angle_from_the_leaving_atom": 101}, {"atoms": "Si1–H9", "group": "H", "length_ang": 1.487, "bond_order": 0.94, "charge": -0.15, "angle_from_the_leaving_atom": 117}]}, {"point": "intermediate 2", "what": "an adduct", "molecules": "Si₂H₇O₂⁻ + 2 H₂O", "free_energy_at_25_C_kJ_per_mol": {"ωB97M-V": 26.4, "PBE0-D3(BJ)": 28.6, "r²SCAN-D4": 23.2, "LC-ωPBE-D3(BJ)": 35.1, "CCSD(T)": 31.9, "ωB97M-V in C-PCM": 18.0}, "energy_without_thermal_terms_by_ωB97M-V_kJ_per_mol": -38.6, "centre": "Si1", "centre's_charge": 0.54, "centre's_neighbours": [{"atoms": "Si1–Si2", "group": "SiH₃, which leaves", "length_ang": 2.353, "bond_order": 0.96, "charge": 0.31}, {"atoms": "Si1–O3", "group": "O(O)", "length_ang": 1.917, "bond_order": 0.35, "charge": -0.58, "hydrogen_bonds_accepted": 1, "angle_from_the_leaving_atom": 96}, {"atoms": "Si1–H7", "group": "H", "length_ang": 1.505, "bond_order": 0.88, "charge": -0.19, "angle_from_the_leaving_atom": 121}, {"atoms": "Si1–H8", "group": "H", "length_ang": 1.573, "bond_order": 0.77, "charge": -0.29, "angle_from_the_leaving_atom": 88}, {"atoms": "Si1–H9", "group": "H", "length_ang": 1.498, "bond_order": 0.91, "charge": -0.19, "angle_from_the_leaving_atom": 117}]}, {"point": "saddle 4", "what": "Between the two ends of its descents, Si2–O3 forms, Si1–Si2 breaks and O3–O4 breaks.", "unstable_mode_per_cm": "531i", "that_mode_mostly_changes": ["O3–O4", "Si2–O3"], "free_energy_at_25_C_kJ_per_mol": {"ωB97M-V": 58.5, "PBE0-D3(BJ)": 51.4, "r²SCAN-D4": 21.0, "LC-ωPBE-D3(BJ)": 86.5, "CCSD(T)": 50.2, "ωB97M-V in C-PCM": 48.4}, "energy_without_thermal_terms_by_ωB97M-V_kJ_per_mol": 0.9, "centre": "Si1", "centre's_charge": 0.66, "centre's_neighbours": [{"atoms": "Si1–Si2", "group": "SiH₃, which leaves", "length_ang": 2.46, "bond_order": 0.7, "charge": 0.32}, {"atoms": "Si1–O3", "group": "O(O)", "length_ang": 1.785, "bond_order": 0.49, "charge": -0.6, "hydrogen_bonds_accepted": 1, "angle_from_the_leaving_atom": 71}, {"atoms": "Si1–H7", "group": "H", "length_ang": 1.494, "bond_order": 0.91, "charge": -0.19, "angle_from_the_leaving_atom": 117}, {"atoms": "Si1–H8", "group": "H", "length_ang": 1.543, "bond_order": 0.79, "charge": -0.25, "angle_from_the_leaving_atom": 85}, {"atoms": "Si1–H9", "group": "H", "length_ang": 1.505, "bond_order": 0.88, "charge": -0.2, "angle_from_the_leaving_atom": 133}], "other_changing_bonds": [{"atoms": "Si2–O3", "length_ang": 2.519, "bond_order": 0.19}, {"atoms": "O3–O4", "length_ang": 1.653, "bond_order": 0.77}]}, "the products' complex"], "barrier_at_25_C_kJ_per_mol": {"ωB97M-V": 58.5, "PBE0-D3(BJ)": 51.4, "r²SCAN-D4": 28.6, "LC-ωPBE-D3(BJ)": 86.5, "CCSD(T)": 50.2, "ωB97M-V in C-PCM": 48.4}}, "net_reaction": {"about": "That bond's reaction with the neutral reagent, between separate molecules in the continuum with no explicit water, each at 1 mol/L but for water, which is pure. The path's own products may differ from these, as by taking up water. Against eight measured equilibria, ωB97M-V's net reactions are 28 kJ/mol (109%) too favourable for the four in which HF replaces a borate's OH, and 6 (47%) off on average for the rest.", "smiles": "OO + [SiH3][SiH3] >> O + [SiH3]O[SiH3]", "free_energy_at_25_C_kJ_per_mol": {"ωB97M-V": -502.7, "PBE0-D3(BJ)": -475.6, "r²SCAN-D4": -489.2, "LC-ωPBE-D3(BJ)": -490.9, "CCSD(T)": -512.1, "ωB97M-V in C-PCM": -504.9}, "energy_without_thermal_terms_by_ωB97M-V_kJ_per_mol": -517.6}, "starts_in_the_search": 8553, "series": ["Si–SiH₃, with H or SiH₃ on the centre, in which what changes is the number of SiH₃ groups on the centre", "Si–SiH₃, with H or OH on the centre, in which what changes is the number of OH groups on the centre", "Si–SiH₃, with H or F on the centre, in which what changes is the number of F groups on the centre", "MH₃–M′H₃, in which what changes is the elements M and M′", "Si–SiH₃, with H or NH₂ on the centre, in which what changes is the number of NH₂ groups on the centre", "SiH₃–SiH₃ with each etchant"], "structures_ang": {"the separate cluster": ["Si 0.959 0.636 -0.232", "Si -0.959 -0.636 0.233", "H 0.786 1.385 -1.506", "H 1.211 1.614 0.860", "H 2.148 -0.247 -0.360", "H -1.225 -1.594 -0.873", "H -0.777 -1.407 1.492", "H -2.143 0.249 0.387"], "the reactants' complex": ["Si 1.225 1.017 -1.360", "Si -1.067 1.393 -1.114", "O 0.055 -0.448 0.701", "O 0.463 0.242 1.922", "O -2.260 -1.451 1.373", "O 1.717 -2.440 0.513", "H 1.525 -0.368 -1.803", "H 1.993 1.341 -0.127", "H 1.796 1.912 -2.416", "H -1.861 0.163 -1.360", "H -1.408 1.972 0.210", "H -1.542 2.388 -2.127", "H 1.144 0.858 1.598", "H -2.930 -0.818 1.078", "H -1.375 -1.039 1.099", "H 1.060 -1.667 0.596", "H 1.465 -3.055 1.217"], "saddle 1": ["Si 1.338 0.721 -1.648", "Si 1.480 0.677 0.689", "O -0.416 -0.555 0.400", "O -0.196 -1.942 0.014", "O -1.411 -0.829 2.843", "O -2.548 0.258 -0.940", "H 0.987 -0.614 -2.216", "H 2.597 1.147 -2.325", "H 0.272 1.667 -2.083", "H 2.691 1.567 0.943", "H 1.952 -0.587 1.312", "H 0.441 1.455 1.417", "H 0.129 -1.866 -0.900", "H -2.329 -1.110 2.720", "H -1.049 -0.726 1.912", "H -1.723 -0.040 -0.450", "H -2.216 0.777 -1.687"], "intermediate 1": ["Si 1.820 -0.078 0.476", "Si 0.014 -0.403 1.948", "O -1.339 0.173 0.719", "O -1.194 1.579 0.358", "O -0.774 1.326 -2.402", "O -1.439 -1.210 -1.578", "H 1.582 0.552 -0.856", "H 2.462 -1.399 0.191", "H 2.881 0.740 1.140", "H -0.347 0.735 2.853", "H 1.031 -1.020 2.976", "H -0.811 -1.661 1.890", "H -1.003 1.540 -0.611", "H -0.951 0.360 -2.300", "H 0.183 1.385 -2.546", "H -0.710 -1.848 -1.576", "H -1.403 -0.771 -0.681"], "saddle 2": ["Si -0.984 -0.715 -2.196", "Si 1.073 -0.493 -0.865", "O -0.302 -0.829 0.224", "O 0.036 -0.988 1.835", "O 0.577 1.562 2.626", "O -1.698 1.542 0.835", "H -2.384 -0.587 -1.701", "H -0.894 -2.049 -2.865", "H -0.838 0.301 -3.285", "H 1.798 -0.499 -2.227", "H 1.446 0.886 -0.427", "H 1.972 -1.506 -0.207", "H 0.751 -1.647 1.779", "H 1.317 1.902 2.100", "H 0.489 0.614 2.353", "H -1.325 0.688 0.524", "H -1.034 1.819 1.497"], "the products' complex": ["Si -1.271 -0.090 -2.379", "Si 2.288 1.068 0.205", "O -1.911 -1.851 1.184", "O 0.768 0.615 0.491", "O -0.120 -0.350 2.759", "O -0.601 -0.785 -1.053", "H -0.234 0.412 -3.321", "H -2.089 -1.116 -3.072", "H -2.149 1.058 -2.021", "H 2.818 0.513 -1.081", "H 2.446 2.554 0.108", "H 3.234 0.625 1.278", "H 0.253 0.067 1.918", "H -0.529 0.381 3.244", "H -1.358 -1.369 1.839", "H -1.544 -1.544 0.326", "H -0.001 -0.187 -0.423"], "saddle 3": ["Si 0.027 -0.084 1.750", "Si 2.106 -0.332 0.702", "O -0.578 0.405 -0.374", "O -0.251 1.756 -0.810", "O -0.157 -1.168 -2.462", "O -3.231 0.492 -0.296", "H -0.991 -1.122 1.433", "H 0.361 -0.494 3.182", "H -0.452 1.303 1.992", "H 2.380 0.764 -0.274", "H 3.263 -0.356 1.643", "H 2.148 -1.609 -0.066", "H 0.720 1.733 -0.885", "H 0.701 -1.592 -2.315", "H -0.292 -0.577 -1.661", "H -3.524 0.428 -1.216", "H -2.230 0.453 -0.344"], "intermediate 2": ["Si 0.885 1.739 0.403", "Si 0.376 0.772 -1.681", "O -0.117 0.477 1.442", "O -1.548 0.540 1.164", "O 0.619 -2.084 1.146", "O -1.961 -2.067 0.204", "H 1.996 1.188 1.255", "H 1.840 2.738 -0.347", "H -0.017 2.831 0.891", "H 1.637 0.264 -2.305", "H -0.595 -0.359 -1.748", "H -0.136 1.817 -2.620", "H -1.738 -0.350 0.779", "H 1.307 -2.123 0.464", "H 0.427 -1.110 1.267", "H -1.952 -2.013 -0.764", "H -1.023 -2.259 0.450"], "saddle 4": ["Si -1.274 -0.574 -0.453", "Si -1.088 1.591 -1.606", "O 0.448 -0.218 -0.762", "O 1.549 -1.361 -0.298", "O 1.579 -1.163 2.419", "O 1.509 1.479 1.221", "H -1.303 -0.537 1.040", "H -2.788 -0.433 -0.712", "H -1.168 -1.997 -0.933", "H 0.124 2.454 -1.692", "H -1.529 1.344 -3.013", "H -2.154 2.438 -0.985", "H 1.156 -2.140 -0.729", "H 1.515 -1.331 1.444", "H 0.681 -1.311 2.752", "H 1.129 1.009 0.446", "H 1.615 0.750 1.862"]}, "run_times": ["search by a learned potential (OrbMol-v2) plus a model of solvation, 2 runs (9 to 17 atoms): 182 to 891 s each on 16 vCPUs (AMD EPYC).", "convergence of saddles, with the descents to their ends, by B3LYP-D4 in C-PCM water, in PySCF, 4 runs (17 atoms): 210 to 546 s each on 4 vCPUs (AMD EPYC).", "relaxation of the lowest candidates by B3LYP-D4 in C-PCM water, in PySCF, 9 runs (3 to 17 atoms): 16 to 240 s each on 4 vCPUs (AMD EPYC, Intel Xeon).", "vibrations by B3LYP-D4 in C-PCM water, in PySCF, 8 runs (17 atoms): 140 to 247 s each on 16 vCPUs (AMD EPYC, Intel Xeon).", "search by a learned potential (OrbMol-v2) plus a model of solvation, 4 runs (3 to 9 atoms): 10 to 188 s each on 4 vCPUs (AMD EPYC, Intel Xeon).", "vibrations by B3LYP-D4 in C-PCM water, in PySCF, 5 runs (3 to 9 atoms): 7 to 81 s each on 4 vCPUs (AMD EPYC).", "def2-TZVPD single points in PySCF, in four functionals in SMD water, and in ωB97M-V also in C-PCM and a vacuum, 13 runs (3 to 17 atoms): 18 to 270 s each on 4 vCPUs (AMD EPYC, Intel Xeon)."]}